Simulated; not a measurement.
{"material": "amorphous SiO₂/largely crystalline HfO₂ with an oxide layer of 75% Ca and 25% P", "family": "dipole layers between amorphous silica and largely crystalline hafnia", "design": {"dopant": "P", "codopant": "Ca", "share": 75}, "added_cations_1e14_per_cm2": {"Ca": 5.44, "P": 1.81}, "method": "Learned potentials made this structure. NEP89 quenched the two films, and PET-MAD relaxed them, and then, with every mass set to 25 u, melted the middle of the stack at 5000 K, held it at 3200 K for 4.5 ps, cooled it to 1400 K in 9 ps and then to 100 K, and relaxed it. r²SCAN at 500 eV (PAW, Γ point, dipole correction) then relaxed it for up to 12 steps, towards 0.12 eV/Å. Atoms tagged 0 stayed where the potentials put them, and those tagged 2 moved as one body. The undoped stacks' and crystalline oxides' values were calculated beforehand in the DFT code, with the same PAW files. A threshold shift is the vacuum step of a blank, which is the same stack with a layer of HfO₂, less this stack's. In trials with P alone, no chain of bonds joined the silica to the hafnia in 3 of 16 cells. The shift of such a cell is that of two separate faces with the oxide between them, and not of a bonded gate stack.", "check_against_measurements": "This method missed its check: for six elements, differences between mean shifts were 0.32 V off, where 0.25 was allowed and predicting no change gives 0.44. That supports a large change's direction, and not its size. The other quantities are unchecked. No measured shift was compared for Ca. No measured shift was compared for P.", "limits": "There is no silicon channel, gate metal or fixed charge, and the layer was put at the interface by hand. The potentials have no explicit long-range electrostatics. PET-MAD's energies favour large dipoles more than r²SCAN's do, so it probably exaggerates differences between layers. The slab's free faces can set its gap. The melt's height is fixed by an assumed volume for each oxide, which the added thickness mostly repeats.", "note": "This is one small glass. Its step scatters from glass to glass by 0.6 to 1.2 V, depending on the layer, so only the mean of many is a prediction. A state's shares are as the DFT code divides it among the atoms, and another division would give other shares.", "zero_of_the_shifts": "The blank only adds HfO₂ to HfO₂, which should shift nothing, yet its vacuum step lies 0.26 ± 0.05 V from that of the stack with no layer, for an unknown cause. So the zero of these shifts is unsure by about that much, and those from the blank were mostly more negative than the measured ones.", "threshold_shift_of_all_cells_V": {"mean": -0.69, "standard_error": 0.088, "cells": 128, "mean_from_the_stack_with_no_layer": -0.425}, "r2SCAN": {"vacuum_step_hafnia_less_silica_eV": -1.435, "slab_gap_eV": 4.141, "highest_filled_state_shares": {"Si": 0.04, "O": 0.94, "Hf": 0.0, "P": 0.0, "Ca": 0.02}, "lowest_empty_state_shares": {"Si": 0.0, "O": 0.41, "Hf": 0.59, "P": 0.0, "Ca": 0.0}, "threshold_shift_V": -0.967, "largest_force_left_eV_per_angstrom": 0.05, "dopants": {"Ca": {"effective_coordination_number": 4.87, "oxygen_bond_angstrom": 2.349, "share_of_its_oxygens_on_Si": 0.5, "share_of_its_oxygens_on_Hf": 0.65}, "P": {"effective_coordination_number": 3.95, "oxygen_bond_angstrom": 1.54, "share_of_its_oxygens_on_Si": 0.12, "share_of_its_oxygens_on_Hf": 0.62}}, "Si_O_Si_bridges": 42, "oxygens_on_one_Si": 12, "O_O_bonds": 0}, "structure_from_the_learned_potentials": {"cell_angstrom": [10.5, 10.5, 29.0], "elements": "Si O O O O O Si Si Si O O Si O O O O Si O Si O O Si Si O O O Si O O Si O O Si Si O Si O Si O O Si Si Si O O O O O Si O O O O O O O O O Si O O O Si O Si O Si O O O Si O Hf Hf Hf O O O O O O O O O O O O Hf Hf Hf O O Hf Hf Hf O Hf Hf O Hf Hf O O O O O Hf O O O Hf Hf O Hf O O O Hf O Hf O O O O O O O O Hf O O O O O O Hf Hf Hf O Hf O O O O P Ca Ca O O O O O Ca O Ca O O P O Ca O O Ca", "tags": "1110001011101001010110000001010001111000110010010101001010110110100101012222112221122111111211222121212111221111211122122111122222122121222111221111111111111111111", "positions_angstrom": [[8.897, 6.121, 12.203], [9.256, 4.968, 9.735], [4.505, 9.983, 10.066], [1.648, 9.165, 5.636], [3.771, 7.743, 5.258], [7.476, 1.032, 5.899], [1.525, 2.676, 16.252], [8.667, 5.42, 8.312], [6.281, 4.663, 12.303], [3.9, 9.414, 15.046], [6.272, 3.967, 10.785], [5.131, 8.196, 6.045], [7.198, 8.82, 12.607], [7.151, 5.95, 8.192], [3.136, 3.356, 7.202], [5.419, 5.957, 12.518], [9.757, 3.975, 6.29], [7.91, 4.882, 12.562], [4.71, 3.02, 7.174], [4.203, 2.418, 11.191], [1.463, 4.259, 9.496], [0.182, 9.459, 6.252], [2.316, 7.725, 5.954], [6.136, 0.165, 7.921], [9.752, 8.157, 5.915], [8.655, 4.036, 7.479], [6.038, 0.501, 6.362], [1.774, 9.337, 10.444], [9.465, 2.635, 5.485], [0.07, 4.506, 10.564], [4.958, 1.707, 6.236], [1.26, 6.576, 5.535], [10.224, 6.617, 6.1], [3.367, 8.992, 10.777], [4.027, 1.279, 13.579], [5.543, 2.641, 10.258], [9.595, 9.109, 11.418], [5.891, 5.716, 7.204], [1.317, 1.88, 8.503], [0.708, 3.971, 7.007], [6.021, 10.386, 9.536], [4.197, 2.716, 12.858], [0.189, 0.71, 8.662], [9.818, 6.382, 7.671], [7.177, 9.312, 10.007], [0.458, 9.828, 7.828], [9.933, 0.17, 5.536], [6.41, 1.27, 10.305], [9.016, 1.282, 6.253], [10.489, 3.179, 11.378], [6.062, 6.858, 6.03], [10.478, 0.618, 10.224], [9.345, 1.273, 7.873], [4.539, 5.926, 8.095], [3.615, 7.595, 9.951], [2.402, 7.455, 7.565], [8.972, 7.088, 13.556], [9.585, 5.311, 5.362], [0.466, 9.939, 11.236], [3.644, 10.331, 17.392], [4.741, 8.423, 7.616], [3.436, 9.007, 12.386], [8.028, 8.632, 11.206], [5.104, 2.772, 8.718], [7.756, 8.13, 13.99], [5.697, 9.625, 5.539], [1.774, 3.389, 8.072], [10.452, 5.708, 11.786], [5.662, 4.224, 6.604], [5.629, 3.412, 13.222], [3.788, 7.325, 8.372], [8.206, 7.033, 11.022], [4.543, 4.451, 23.302], [8.043, 9.704, 23.32], [6.293, 1.787, 22.205], [8.043, 0.672, 21.928], [2.797, 7.087, 20.144], [6.729, 0.088, 16.079], [6.294, 8.409, 23.689], [4.544, 3.198, 21.717], [8.046, 8.453, 21.735], [9.74, 6.858, 19.916], [5.669, 9.823, 19.47], [6.291, 5.598, 23.735], [6.29, 0.352, 23.741], [4.553, 2.238, 17.997], [8.757, 2.634, 17.634], [3.134, 5.77, 17.437], [4.558, 3.605, 19.383], [4.539, 8.063, 19.628], [4.996, 5.075, 18.149], [4.543, 0.671, 21.92], [1.214, 8.417, 19.51], [1.253, 3.194, 19.594], [4.542, 9.705, 23.317], [1.042, 0.672, 21.921], [1.043, 4.452, 23.307], [8.052, 2.715, 19.499], [4.545, 8.45, 21.733], [8.763, 3.226, 15.782], [8.041, 4.451, 23.305], [2.891, 9.568, 19.761], [2.793, 0.355, 23.738], [8.317, 1.48, 14.776], [6.345, 7.364, 20.091], [2.709, 4.457, 19.136], [2.794, 7.041, 22.214], [9.789, 3.159, 23.68], [9.975, 2.022, 20.033], [0.264, 3.42, 15.453], [4.132, 0.552, 19.102], [10.027, 0.562, 18.403], [9.796, 8.411, 23.69], [7.719, 9.119, 19.566], [2.898, 1.981, 20.085], [8.053, 0.628, 19.061], [8.043, 5.926, 21.922], [9.792, 1.79, 22.209], [1.338, 9.079, 15.133], [9.794, 7.042, 22.215], [2.795, 5.6, 23.735], [2.509, 3.992, 16.391], [9.894, 9.526, 19.732], [0.03, 4.655, 19.141], [3.051, 6.584, 15.558], [2.794, 3.159, 23.673], [1.038, 3.199, 21.723], [9.794, 0.354, 23.742], [2.793, 1.788, 22.203], [8.042, 3.199, 21.72], [2.842, 3.569, 13.017], [9.793, 5.599, 23.735], [1.044, 5.924, 21.921], [4.239, 7.573, 17.695], [1.043, 8.45, 21.733], [2.467, 10.34, 13.999], [1.043, 9.706, 23.316], [6.294, 7.042, 22.213], [6.292, 3.157, 23.674], [2.713, 8.717, 16.581], [6.178, 2.362, 20.06], [7.544, 4.608, 15.766], [4.544, 5.924, 21.916], [2.793, 8.412, 23.687], [8.121, 0.171, 15.565], [9.961, 8.236, 16.543], [1.834, 4.976, 14.334], [2.115, 1.424, 15.418], [9.348, 6.135, 17.494], [7.956, 8.342, 17.873], [6.675, 7.525, 14.957], [1.032, 2.151, 17.787], [6.87, 6.358, 17.047], [0.985, 9.626, 17.829], [4.72, 1.084, 15.861], [8.1, 4.871, 19.266], [1.066, 0.204, 12.521], [9.395, 5.677, 18.937], [8.564, 9.389, 14.73], [4.662, 7.545, 13.849], [1.607, 7.204, 17.788], [9.278, 0.095, 16.598], [1.811, 2.193, 11.283]]}, "structure_after_r2SCAN": {"cell_angstrom": [10.5, 10.5, 29.0], "elements": "Si O O O O O Si Si Si O O Si O O O O Si O Si O O Si Si O O O Si O O Si O O Si Si O Si O Si O O Si Si Si O O O O O Si O O O O O O O O O Si O O O Si O Si O Si O O O Si O Hf Hf Hf O O O O O O O O O O O O Hf Hf Hf O O Hf Hf Hf O Hf Hf O Hf Hf O O O O O Hf O O O Hf Hf O Hf O O O Hf O Hf O O O O O O O O Hf O O O O O O Hf Hf Hf O Hf O O O O P Ca Ca O O O O O Ca O Ca O O P O Ca O O Ca", "tags": "1110001011101001010110000001010001111000110010010101001010110110100101012222112221122111111211222121212111221111211122122111122222122121222111221111111111111111111", "positions_angstrom": [[9.14, 6.106, 12.07], [9.309, 4.908, 9.7], [4.691, 9.935, 10.082], [1.648, 9.165, 5.636], [3.771, 7.743, 5.258], [7.476, 1.032, 5.899], [2.248, 2.603, 16.124], [8.667, 5.42, 8.312], [6.552, 4.614, 12.179], [4.483, 9.376, 14.866], [6.502, 3.936, 10.664], [5.131, 8.196, 6.045], [7.484, 8.785, 12.642], [7.151, 5.95, 8.192], [3.136, 3.356, 7.202], [5.673, 5.898, 12.377], [9.757, 3.975, 6.29], [8.164, 4.866, 12.433], [4.71, 3.02, 7.174], [4.4, 2.413, 11.143], [1.544, 4.289, 9.454], [0.182, 9.459, 6.252], [2.316, 7.725, 5.954], [6.136, 0.165, 7.921], [9.752, 8.157, 5.915], [8.655, 4.036, 7.479], [6.038, 0.501, 6.362], [1.965, 9.401, 10.419], [9.465, 2.635, 5.485], [0.17, 4.474, 10.481], [4.958, 1.707, 6.236], [1.26, 6.576, 5.535], [10.224, 6.617, 6.1], [3.526, 8.975, 10.749], [4.499, 1.138, 13.433], [5.708, 2.634, 10.185], [9.818, 9.096, 11.443], [5.891, 5.716, 7.204], [1.317, 1.88, 8.503], [0.708, 3.971, 7.007], [6.174, 10.374, 9.529], [4.518, 2.614, 12.801], [0.189, 0.71, 8.662], [9.818, 6.382, 7.671], [7.366, 9.339, 10.015], [0.458, 9.828, 7.828], [9.933, 0.17, 5.536], [6.586, 1.277, 10.235], [9.016, 1.282, 6.253], [10.619, 3.156, 11.318], [6.062, 6.858, 6.03], [10.58, 0.597, 10.239], [9.345, 1.273, 7.873], [4.539, 5.926, 8.095], [3.674, 7.564, 9.95], [2.402, 7.455, 7.565], [9.328, 7.025, 13.425], [9.585, 5.311, 5.362], [0.667, 9.966, 11.251], [4.492, 10.19, 17.227], [4.741, 8.423, 7.616], [3.657, 8.905, 12.345], [8.251, 8.647, 11.189], [5.104, 2.772, 8.718], [8.2, 8.086, 13.963], [5.697, 9.625, 5.539], [1.774, 3.389, 8.072], [10.669, 5.716, 11.604], [5.662, 4.224, 6.604], [5.933, 3.368, 13.118], [3.788, 7.325, 8.372], [8.404, 7.056, 10.942], [5.429, 4.252, 23.123], [8.929, 9.504, 23.141], [7.179, 1.587, 22.026], [8.929, 0.472, 21.749], [3.679, 6.906, 19.959], [7.483, 0.073, 16.048], [7.181, 8.21, 23.511], [5.43, 2.998, 21.538], [8.933, 8.253, 21.556], [10.594, 6.681, 19.739], [6.545, 9.648, 19.292], [7.177, 5.399, 23.556], [7.176, 0.153, 23.562], [5.383, 2.109, 17.802], [9.568, 2.461, 17.454], [3.938, 5.649, 17.355], [5.419, 3.434, 19.211], [5.414, 7.902, 19.46], [5.816, 4.96, 18.019], [5.429, 0.471, 21.741], [2.075, 8.279, 19.365], [2.117, 3.033, 19.438], [5.428, 9.506, 23.138], [1.929, 0.472, 21.742], [1.929, 4.253, 23.129], [8.909, 2.529, 19.332], [5.431, 8.251, 21.555], [9.505, 3.114, 15.629], [8.928, 4.251, 23.127], [3.778, 9.404, 19.591], [3.679, 0.156, 23.559], [9.079, 1.35, 14.636], [7.219, 7.179, 19.907], [3.573, 4.292, 19.006], [3.681, 6.841, 22.036], [10.676, 2.96, 23.502], [10.839, 1.853, 19.862], [0.995, 3.399, 15.369], [5.023, 0.397, 18.912], [10.867, 0.411, 18.223], [10.682, 8.212, 23.512], [8.585, 8.943, 19.408], [3.772, 1.807, 19.904], [8.917, 0.451, 18.904], [8.93, 5.727, 21.743], [10.678, 1.59, 22.03], [1.973, 8.867, 15.057], [10.68, 6.843, 22.037], [3.681, 5.4, 23.556], [3.277, 3.882, 16.272], [10.746, 9.354, 19.564], [0.932, 4.514, 18.934], [3.78, 6.512, 15.473], [3.68, 2.96, 23.494], [1.924, 2.999, 21.545], [10.68, 0.155, 23.563], [3.679, 1.589, 22.025], [8.928, 3.0, 21.541], [3.145, 3.408, 13.065], [10.679, 5.4, 23.557], [1.931, 5.724, 21.742], [5.034, 7.452, 17.536], [1.929, 8.25, 21.555], [2.915, 10.22, 13.9], [1.929, 9.506, 23.137], [7.18, 6.842, 22.035], [7.178, 2.958, 23.496], [3.482, 8.589, 16.459], [7.031, 2.164, 19.866], [8.276, 4.482, 15.643], [5.43, 5.725, 21.738], [3.679, 8.212, 23.509], [8.853, 0.077, 15.47], [10.711, 8.081, 16.42], [2.483, 5.006, 14.356], [2.697, 1.297, 15.303], [10.171, 5.958, 17.317], [8.777, 8.184, 17.706], [7.157, 7.464, 14.955], [1.826, 2.033, 17.647], [7.612, 6.22, 16.926], [1.844, 9.507, 17.686], [5.416, 0.93, 15.627], [8.996, 4.676, 19.125], [1.35, 0.192, 12.528], [10.264, 5.499, 18.756], [9.149, 9.275, 14.616], [5.2, 7.528, 13.719], [2.392, 7.061, 17.683], [10.07, -0.065, 16.429], [1.979, 2.23, 11.362]]}, "run_times": ["melt and quench of 2 cells with the learned potential PET-MAD, 64 runs (163 atoms): 2,156 to 5,299 s each on 4 vCPUs (AMD EPYC, Intel Xeon).", "r²SCAN relaxation, 128 runs (163 atoms): 114 to 1,486 s each on 16 vCPUs (AMD EPYC, Intel Xeon).", "HSE06 single point, 4 runs (163 atoms): 415 to 686 s each on 16 vCPUs (AMD EPYC, Intel Xeon)."]}